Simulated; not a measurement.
{"material": "Fe(110) on La₂O₃(0001) (A-type sesquioxide structure)", "family": "metal films on oxides and halides", "design": {"metal": "Fe(110)", "substrate": "La2O3(0001)"}, "interface": "Fe(110) on La₂O₃(0001) (A-type sesquioxide structure)", "metal_structure": "bcc", "model": "A clean film on a clean face, at 0 K. It is strained to a common cell with at least six of its atoms to a layer, and never to a smaller one or a multiple of that, even where the two lattices match, so it usually meets the face at many different sites. The work of adhesion is the work to part them, or twice the metal's surface energy if that is less. The contact angle follows from it by the Young–Dupré equation.", "method": "r²SCAN+rVV10 with PAW at 450 eV, in the DFT code. The learned potential PET-MAD searched for the face's reconstruction and the film's placing, and DFT relaxed the lowest that it found, with the ceramic's lower half held and the film's outer layers rigid. There is no dipole correction. Each material's crystal and surface energy, and an insulator's band edges, were calculated once beforehand, and aren't among this design's timed runs.", "check_against_measurements": {"summary": "The work of adhesion was compared with published wetting, mostly read at second hand (Harding 1970, Ogino 1973, Li 1992, Gladkikh 2015, and others). Nearly all is of liquid drops, whose works were divided by 0.78, the median ratio of the liquids' measured tensions to the calculated surface energies. On 46 pairs, changes were 0.73 J/m² off, against 0.84 for predicting none, but changes of substrate alone were no better than predicting none, and Fe, Co and Ni on silica came out about 1 J/m² too low. So the least change is supported only for a change of metal. A single contact angle, fitted to all pairs, does better, at 0.60. Pairs that reacted in the laboratory were left out, though some are allowed here, such as Ti on MgO. The angle was not scored, and the height and the barrier are unchecked. Three pairs that were found later, on Y₂O₃ and BaTiO₃, were missed by 0.4 to 0.6 J/m², and leave those figures nearly as they are. Only 16 of the listed crystals were compared, so the rest are unchecked, as are films of Sb, Bi and compounds.", "properties": {"work of adhesion": {"bar": "missed, with an error in a change of 0.73 J/m² where at most 0.45 was allowed, and 73% of signs right where 80% were needed", "least_change_taken_as_resolved": "0.8 J/m²"}}, "failed": {"a work of adhesion's change between two substrates": "an error in a change of 0.68 J/m², against a bar of 0.45 and 0.60 for predicting no change"}}, "warnings": ["PET-MAD has no spin and distorts iron films, so this placing is little better than random. A defect left in the film can lower the work by about 0.25 J/m².", "The pair was screened for reactions by a potential with no spin, which can miss this metal's."], "caution": "Some of these results are doubtful; see the notes after them.", "work_of_adhesion_J_per_m2": 1.37, "work_to_part_J_per_m2": 1.37, "work_to_part_before_sides_relax_J_per_m2": 1.98, "work_to_part_by_PET_MAD_J_per_m2": 1.7, "given_back_as_sides_relax_J_per_m2": {"film": 0.17, "ceramic": 0.44}, "contact_angle_degrees": 121, "metal_surface_energy_J_per_m2": 2.84, "ceramic_surface_energy_mean_of_both_faces_J_per_m2": 0.98, "first_layer_above_highest_ceramic_atom_angstrom": 1.59, "first_layer_to_nearest_ceramic_atom": {"Fe–O": {"least_angstrom": 2.05, "mean_angstrom": 2.28, "film_atoms": 9, "film_atoms_near_the_least": 8, "near_means_within_angstrom": 0.35}, "Fe–La": {"least_angstrom": 2.8, "mean_angstrom": 3.1, "film_atoms": 9, "film_atoms_near_the_least": 6, "near_means_within_angstrom": 0.35}}, "in_the_top_angstrom_of_a_cell_of_the_bare_face": "1 O and 1 La", "area_angstrom2": 53.5, "film_principal_strains": [0.0594, -0.0269], "angle_as_laid_between_film_shortest_in_plane_bond_and_face_shortest_repeat_degrees": 0.0, "k_mesh": [4, 3, 1], "electron_barrier_with_HSE06_edges_eV": 1.27, "ceramic_HSE06_gap_on_its_mesh_eV": 5.29, "barrier_range_over_the_middle_atoms_eV": 0.44, "barrier_definition": "The bulk's HSE06 conduction edge, lined up on the electrostatic potential at the slab's middle atoms, less the slab's r²SCAN+rVV10 Fermi level. The range is the span of those atoms' line-ups. That span is between single sites of a thin, relaxed slab, and isn't the mean's error. In 173 test designs the innermost atoms alone moved the mean by at most about 0.25 eV.", "bulk_HSE06_and_r2SCAN_edges_seconds_on_16_CPUs": 53, "structure_relaxed_by_PET_MAD": {"cell_angstrom": [[0.0, 6.805, 0.0], [-7.857, 0.0, 0.0], [0.0, 0.0, 28.943]], "elements": ["O", "O", "O", "O", "La", "La", "La", "La", "O", "O", "O", "O", "La", "La", "La", "La", "O", "O", "O", "O", "O", "O", "O", "O", "La", "La", "La", "La", "O", "O", "O", "O", "La", "La", "La", "La", "O", "O", "O", "O", "Fe", "Fe", "Fe", "Fe", "Fe", "Fe", "Fe", "Fe", "Fe", "Fe", "Fe", "Fe", "Fe", "Fe", "Fe", "Fe", "Fe", "Fe", "Fe", "Fe", "Fe", "Fe", "Fe", "Fe", "Fe", "Fe", "Fe", "Fe", "Fe", "Fe", "Fe", "Fe", "Fe", "Fe", "Fe", "Fe"], "positions_angstrom": [[-3.923, 2.272, 5.5], [-5.888, 5.675, 5.5], [-7.852, 2.272, 5.5], [-1.959, 5.675, 5.5], [-1.947, 1.147, 6.103], [-3.911, 4.549, 6.103], [-5.876, 1.147, 6.103], [-7.84, 4.549, 6.103], [-3.948, 6.79, 7.606], [-5.912, 3.388, 7.606], [-0.019, 6.79, 7.606], [-1.983, 3.388, 7.606], [-3.925, 2.271, 9.084], [-5.889, 5.673, 9.084], [-7.853, 2.271, 9.084], [-1.96, 5.673, 9.084], [-1.964, 1.134, 9.743], [-3.929, 4.536, 9.743], [-5.893, 1.134, 9.743], [-0.0, 4.536, 9.743], [-3.942, 2.249, 11.583], [-5.892, 5.65, 11.503], [0.018, 2.252, 11.58], [-1.967, 5.721, 11.581], [-1.96, 1.186, 12.153], [-3.933, 4.544, 12.175], [-5.894, 1.06, 12.18], [-7.86, 4.548, 12.175], [-4.102, -0.118, 13.838], [-5.892, 3.48, 13.893], [0.158, -0.109, 13.823], [-1.959, 3.476, 13.65], [-3.955, 2.278, 15.192], [-5.909, 5.646, 15.353], [-0.001, 2.286, 15.187], [-1.983, 5.693, 15.104], [-1.972, 1.171, 15.625], [-3.658, 4.42, 16.223], [-5.898, 1.186, 16.133], [-0.278, 4.439, 16.209], [-4.698, 7.865, 17.768], [-3.476, 5.74, 17.729], [-3.284, 10.24, 17.945], [-7.072, 7.851, 17.749], [-5.9, 5.752, 18.14], [-5.852, 10.236, 18.206], [-1.959, 7.813, 17.599], [-8.298, 5.735, 17.717], [-8.412, 10.233, 17.952], [-4.376, 9.205, 19.641], [-3.222, 7.137, 19.529], [-1.99, 4.87, 19.39], [-7.182, 9.212, 19.627], [-5.872, 7.25, 19.697], [-4.459, 4.732, 19.616], [-9.724, 9.204, 19.545], [-8.555, 7.128, 19.535], [-7.444, 4.816, 19.66], [-4.554, 7.849, 21.424], [-3.68, 5.581, 21.424], [-2.807, 10.117, 21.424], [-7.173, 7.849, 21.424], [-6.3, 5.581, 21.424], [-5.426, 10.117, 21.424], [-1.934, 7.849, 21.424], [-8.919, 5.581, 21.424], [-8.046, 10.117, 21.424], [-3.68, 8.983, 23.442], [-2.807, 6.715, 23.442], [-1.934, 4.447, 23.442], [-6.3, 8.983, 23.442], [-5.426, 6.715, 23.442], [-4.554, 4.447, 23.442], [-8.919, 8.983, 23.442], [-8.046, 6.715, 23.442], [-7.173, 4.447, 23.442]]}, "structure_relaxed_by_DFT": {"cell_angstrom": [[0.0, 6.805, 0.0], [-7.857, 0.0, 0.0], [0.0, 0.0, 28.943]], "elements": ["O", "O", "O", "O", "La", "La", "La", "La", "O", "O", "O", "O", "La", "La", "La", "La", "O", "O", "O", "O", "O", "O", "O", "O", "La", "La", "La", "La", "O", "O", "O", "O", "La", "La", "La", "La", "O", "O", "O", "O", "Fe", "Fe", "Fe", "Fe", "Fe", "Fe", "Fe", "Fe", "Fe", "Fe", "Fe", "Fe", "Fe", "Fe", "Fe", "Fe", "Fe", "Fe", "Fe", "Fe", "Fe", "Fe", "Fe", "Fe", "Fe", "Fe", "Fe", "Fe", "Fe", "Fe", "Fe", "Fe", "Fe", "Fe", "Fe", "Fe"], "positions_angstrom": [[-3.923, 2.272, 5.5], [-5.888, 5.675, 5.5], [-7.852, 2.272, 5.5], [-1.959, 5.675, 5.5], [-1.947, 1.147, 6.103], [-3.911, 4.549, 6.103], [-5.876, 1.147, 6.103], [-7.84, 4.549, 6.103], [-3.948, 6.79, 7.606], [-5.912, 3.388, 7.606], [-0.019, 6.79, 7.606], [-1.983, 3.388, 7.606], [-3.925, 2.271, 9.084], [-5.889, 5.673, 9.084], [-7.853, 2.271, 9.084], [-1.96, 5.673, 9.084], [-1.964, 1.134, 9.743], [-3.929, 4.536, 9.743], [-5.893, 1.134, 9.743], [0.0, 4.536, 9.743], [-3.934, 2.234, 11.586], [-5.906, 5.656, 11.456], [-0.005, 2.256, 11.575], [-1.977, 5.732, 11.554], [-1.953, 1.167, 12.188], [-3.955, 4.549, 12.177], [-5.906, 1.052, 12.175], [-7.863, 4.568, 12.19], [-4.16, -0.145, 13.77], [-5.906, 3.491, 13.754], [0.185, -0.108, 13.712], [-2.024, 3.538, 13.605], [-3.949, 2.234, 15.028], [-5.978, 5.688, 15.377], [0.026, 2.281, 15.043], [-2.071, 5.654, 15.093], [-1.949, 1.163, 15.34], [-3.881, 4.324, 16.226], [-5.85, 1.309, 16.109], [-0.259, 4.448, 16.016], [-4.507, 7.868, 17.818], [-3.549, 5.671, 17.826], [-2.72, 10.186, 17.824], [-7.083, 7.93, 17.78], [-6.141, 5.674, 18.168], [-5.266, 10.253, 17.791], [-1.891, 7.888, 17.522], [-8.67, 5.74, 17.832], [-7.863, 10.298, 17.813], [-3.574, 9.083, 19.795], [-2.678, 6.84, 19.777], [-1.834, 4.554, 19.806], [-6.202, 9.1, 19.796], [-5.279, 6.866, 19.903], [-4.439, 4.55, 19.847], [-8.832, 9.081, 19.749], [-7.94, 6.841, 19.838], [-7.108, 4.526, 19.898], [-4.457, 7.968, 21.835], [-3.584, 5.7, 21.835], [-2.71, 10.236, 21.835], [-7.076, 7.968, 21.835], [-6.203, 5.7, 21.835], [-5.33, 10.236, 21.835], [-1.838, 7.968, 21.835], [-8.822, 5.7, 21.835], [-7.949, 10.236, 21.835], [-3.584, 9.102, 23.854], [-2.71, 6.834, 23.854], [-1.838, 4.566, 23.854], [-6.203, 9.102, 23.854], [-5.33, 6.834, 23.854], [-4.457, 4.566, 23.854], [-8.822, 9.102, 23.854], [-7.949, 6.834, 23.854], [-7.076, 4.566, 23.854]]}, "notes_on_the_results": {"warnings": ["The ceramic's top, from which the height is taken, is at its highest O, and 0.45 Å above the bare face's. Of the atoms in its outer 1 Å, 3 of 4 O have risen by 0.24 to 0.45 Å, 1 of 4 La has risen by 0.21 Å, 1 of 4 O has sunk by 0.43 Å and 2 of 4 La have sunk by 0.13 to 0.14 Å. The rest have kept their heights within 0.1 Å."]}, "run_times": ["search of a film's placings with PET-MAD (76 atoms): 97 s on 16 vCPUs (AMD EPYC).", "r²SCAN+rVV10 relaxation of a slab, 5 runs (36 to 76 atoms): 29 to 2,029 s each on 16 vCPUs (AMD EPYC, Intel Xeon).", "r²SCAN+rVV10 levels of a slab (76 atoms): 97 s on 16 vCPUs (AMD EPYC)."]}